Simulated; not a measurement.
{"title": "A matched pair for the selective deposition of Mo: MoCl₅, with OctSH as the inhibitor, on Mo(110) and on Si₃N₄", "precursor": "MoCl₅ [molybdenum pentachloride]", "inhibitor": "OctSH [1-octanethiol]", "co-reactant": "H₂ [hydrogen]", "series": ["Selective deposition: MoCl₅ [molybdenum pentachloride], after each inhibitor, on two surfaces. The first is bare Mo(110), and the second is amorphous Si₃N₄ with 4.3 NH₂ and 4.3 NH per nm²"], "method": "Plane-wave PAW DFT, on periodic slabs. Learned potentials quenched any glass and proposed the poses and paths, and r²SCAN+rVV10 refined the lowest, so it gives the structures, bond lengths and charges. The other functionals' energies are single points on those structures, with hybrids only where the slab has a gap. A lower pose or path may exist, and only a few sorts of first reaction were searched. On a layer those were up to three sorts at what is left of the surface, and one attack on the inhibitor.", "known_errors": "Such calculations failed our test of whether they predict a measured selectivity. A kinetic rule, which we fixed beforehand, turned their energies into a call of growth on one surface, on the other, or with no selectivity. It was right for 22 of 50 published cases (44%), where always saying “no selectivity” is right for 25. Of the 25 selective cases it got 6 and had 3 backwards, and it called 9 of the other 25 selective. Where all the functionals agreed it was right for 19 of 38. On 24 further cases it got 11, as does that same guess. This tests the slabs, the energies and that rule together, and says nothing of any one energy's accuracy. The simpler comparisons of rates that are given here weren't tested themselves, and neither they nor the methods' agreement should be read as a forecast of whether or where a film grows. Each surface is one small, ideal patch, which is taken to stay as it is. A rate is that of the most reactive site that was found, however scarce, so a face with few such sites can seem as reactive as one with many. Steps, grain boundaries, dirt, later reactions, the precursor's decomposition in the gas and the growth of nuclei are left out, so a ratio of first steps' rates isn't a film's selectivity. This method's transition states missed our check against measurements: r²SCAN+rVV10 put 18 of 19, mostly of small molecules on silicon and metals, lower against the gas than experiments do, and was off by 0.38 eV on average (76% of their mean size, or 3.7 decades in a rate at 250 °C), and rev-vdW-DF2 by 0.30 eV (59%). A second check judged r²SCAN+rVV10's mean errors by pass marks that we fixed beforehand. Its measurements are mostly of small molecules, and its desorptions mostly of weakly bound ones, near 200 K. The 55 free-energy barriers to desorption from metals were 22% off, mostly too high, which passes, but is no better than guessing one value for all (rev-vdW-DF2 was 30% off, mostly too low, and misses). Without Au and Ag r²SCAN+rVV10's error is 32%, which would miss. The 31 on bare oxides and graphite were 18% off, which passes (rev-vdW-DF2 was 29% off, and misses). The 20 prefactors of desorption were 1.5 decades off, mostly too high, which only just passes, but is no better than guessing one value for all. The 16 free-energy barriers to a first reaction on metals were 26% off, mostly too low, which misses (rev-vdW-DF2 was 26% off, mostly too low, and misses). The 14 free-energy barriers to a layer's decomposition on metals were 51% off, mostly too high, which misses, and is no better than guessing one value for all (rev-vdW-DF2 was 50% off, and misses). The worst was four times too high, in a perfect layer that left its fragments no free site, and 3 more layers gave no value. The 10 chances that a precursor reacts at a collision were 4.2 decades off, too high in 8, which misses, and is no better than guessing one value for all (rev-vdW-DF2 was 4.0 decades off, too high in 8, and misses). About half of those references are our estimates from the dose that saturates a face, whereas the calculation is for its best site. The 12 chances that H₂ or CH₄ reacts at a collision with a metal were 1.6 decades off, too high in 12, which passes (rev-vdW-DF2 was 1.0 decades off, too high in 10, and passes). The 43 full layers' densities were 27% off, which misses. On metals the outcome was right for 42 of 43 molecules that react on heating, and 18 of 27 that leave whole, which misses. Another 5 of its slowest cases hadn't ended. No rate was checked for a precursor of Mo, Ru or Hf, on a native oxide, or for any precursor on a layer. The Si₃N₄ slab isn't in its lowest form. The values here count from the slab as it was prepared, unless they say otherwise.", "definitions": "Energies are electronic ones, in eV, with no zero-point term. A binding energy, a top and a reaction energy count from the surface and the molecule apart, and are negative where they lie lower. A reaction's top is its highest saddle, or what stands in for one, and its products may lie higher still. Its barrier is that top above the whole molecule's bound state, as it's given. No barrier was searched between that state and the gas or a path's start, so the desorption barrier is taken as the binding's size. A reaction's values are those of the site where its path was followed, and its product may lie lower at another. A table of the fastest reaction's rates takes each method's own fastest at each temperature. But on a layer each reaction's way in from the gas was followed too, and gives the top where it's the harder step. A layer's loss counts from the intact layer, with any co-reactant apart. It's that of one of the better-held molecules, so a weaker one may go sooner, and the last ones later. A method that has no value for it is given r²SCAN+rVV10's in the fates. Those and the uptakes are a freshly dosed layer's, before any co-reactant. A star marks what is bound to the surface, and ·H a molecule or ligand that has taken up a hydrogen.", "rates": {"about": "Rates are by transition-state theory, from each named method's energies on r²SCAN+rVV10's structures, with a value for each temperature. The spread is the range of the methods' logarithms. rev-vdW-DF2 and optB88-vdW are close kin, so their agreement shows little. Gases are ideal, with their translation, rigid rotation, symmetry number and spin. Calculated vibrations are r²SCAN+rVV10's harmonic ones, of the whole molecule and of the surface's light atoms that it engages. A small imaginary one counts as real, and any under 50 cm⁻¹ is raised to that. Vibrations from the clean face are r²SCAN+rVV10's harmonic ones for the same sort of state without the inhibitor, so they leave out any entropy that crowding takes. Estimated vibrations come from a rule of ours, which turns a gas's rigid motions into soft vibrations and is fitted to calculated ones, so their prefactors are only typical ones. On 919 calculated states, most of them outside that fit, it misses the free energy's thermal part by 12% on average (about 13-fold in a rate at 280 °C), and by far more with bulky ligands, so it's shifted to match a like calculated state where there is one. Every site is taken to cover 0.2 nm², to match the calculated one, to ignore its neighbours and to trap each molecule that strikes it while it's empty. Desorption follows from that by detailed balance. “At once” marks a constant over kT/h, about 10¹³ s⁻¹, where this theory fails and no spread is given. A reaction's rate is how fast an unreacted site is converted for good, if that were its only reaction. A product can fall back until its by-product leaves, or until a further step uses it up, which is assumed to take a second. Only the time that a site spends unreacted is counted, unless a reaction's note says otherwise, so a rate can exceed that step's. A reaction with no barrier, whose product lies below the bound molecule, is taken straight from the gas, with no wait as that molecule, so its rate is an upper limit. A layer's group that leaves as a molecule counts as lost only once it's in the gas. An H atom that splits off an arriving molecule on a metal is assumed not to return. The rate includes the wait for a molecule, so it can't exceed the collisions, and methods that all reach that limit may still differ on the barrier. Tunnelling, other conformers and a weakly bound molecule's free gliding are left out, so the spread isn't the whole error. These are single steps on an ideal face, and not rates of growth.", "celsius": [250, 400, 550], "pressures_Pa": {"inhibitor": 100, "co-reactant": 100}}, "surfaces": {"Mo(110)": {"is": "bare Mo(110)", "work_function_eV": {"r²SCAN+rVV10": 4.74}}, "Si₃N₄": {"is": "amorphous Si₃N₄ with 4.3 NH₂ and 4.3 NH per nm²", "note": "This is one patch of 1.2 nm² of one glass, whose sites differ from each other and from other patches'. Its top has tetrahedra that share an edge, which may be unusually reactive.", "slab's_band_edges_from_the_vacuum_eV": {"r²SCAN+rVV10": {"highest_filled": -4.53, "lowest_empty": -0.76}, "HSE06-D3(BJ)": {"highest_filled": -5.15, "lowest_empty": -0.75}}}}, "precursor_on_the_clean_surfaces": {"Mo(110)": {"doubts": ["Some of these results are doubtful; see the notes after them."], "whole_molecule": {"held_by": "4 bonds between its Mo and the face's Mo and 8 bonds between its Cl and the face's Mo", "shortest_distances_Å": {"its Mo to the face's Mo": 2.58, "its Cl to the face's Mo": 2.41}, "its_most_stretched_bond": "Mo–Cl, by 16%", "bader_charge_of_the_bound_molecule_e": -1.8, "binding_energy_eV": {"r²SCAN+rVV10": -6.78, "rev-vdW-DF2": -6.31, "optB88-vdW": -6.23, "spread": "0.55 eV (8%)"}, "vibrations": "calculated", "desorption": {"log10_prefactor_per_second_at_400_C": 17.4, "log10_rate_constant_per_second": {"r²SCAN+rVV10": [-46.6, -32.3, -23.3], "rev-vdW-DF2": [-42.0, -28.8, -20.4], "optB88-vdW": [-41.3, -28.2, -19.9], "spread": [5.3, 4.1, 3.4]}}}, "fastest_reaction_by_r²SCAN+rVV10_at_400_C": {"equation": "MoCl₅ → MoCl₄* + Cl*", "doubts": ["Some of these results are doubtful; see the notes after them."], "sort": "scission of its Mo–Cl bond", "bader_charge_of_the_gas's_atoms_at_its_end_e": -2.19, "reaction_energy_eV": {"r²SCAN+rVV10": -7.56, "rev-vdW-DF2": -6.98, "optB88-vdW": -6.85, "spread": "0.71 eV (9%)"}, "vibrations": "calculated", "notes_on_the_results": {"doubts": ["No barrier was found on the path to its product, so its rate is an upper limit."]}}, "notes_on_the_results": {"doubts": ["The search for poses also met a reacted state (MoCl₅ → MoCl₃* + Cl* + Cl*) at about -7.7 eV in r²SCAN+rVV10, below the bound molecule and every product on the surface that is given. No path to it is given, so the molecule may be held more firmly than these values and rates suggest."]}}, "Si₃N₄": {"cell": "1.16 nm², 105 atoms before the gas, 1×1 k-points and 510 eV", "doubts": ["Some of these results are doubtful; see the notes after them."], "whole_molecule": {"held_by": "1 bond between its Mo and the face's N and 2 hydrogen bonds between its Cl and the face's H", "shortest_distances_Å": {"its Mo to the face's N": 1.88, "its Cl to the face's H": 2.08}, "its_most_stretched_bond": "Mo–Cl, by 10%", "bader_charge_of_the_bound_molecule_e": -0.68, "binding_energy_eV": {"r²SCAN+rVV10": -2.49, "rev-vdW-DF2": -2.27, "optB88-vdW": -2.47, "HSE06-D3(BJ)": -2.83, "spread": "0.56 eV (22%)"}, "vibrations": "calculated", "desorption": {"log10_prefactor_per_second_at_400_C": 18.3, "log10_rate_constant_per_second": {"r²SCAN+rVV10": [-4.3, 0.8, 3.9], "rev-vdW-DF2": [-2.2, 2.4, 5.2], "optB88-vdW": [-4.1, 0.9, 4.1], "HSE06-D3(BJ)": [-7.5, -1.8, 1.9], "spread": [5.3, 4.2, 3.3]}}}, "fastest_reaction_by_r²SCAN+rVV10_at_400_C": {"equation": "N–H* + MoCl₅ → N–MoCl₄* + HCl", "sort": "exchange of its Cl with the face's N–H", "lengths_at_its_top_Å": {"N–H, parting": 3.25, "Mo–Cl, parting": 3.53, "Mo–N, forming": 1.92}, "vibrations": "calculated", "log10_prefactor_per_second_at_400_C": 12.4, "notes_on_the_results": {"doubts": ["At its path's end the HCl has given its proton to another atom, so its desorption energy includes its forming again."]}}, "other_reactions": [{"equation": "MoCl₅ → MoCl₅*, with new covalent bonds", "r²SCAN+rVV10": {"reaction_energy_eV": -1.59}, "notes_on_the_results": {"doubts": ["At 400 °C its product mostly falls back."]}}], "notes_on_the_results": {"doubts": ["One of the face's protons moved to, or well towards, another atom under the bound molecule. The binding includes that, and no barrier to it was searched for."]}}}, "inhibitor_on_the_clean_surfaces": {"Mo(110)": {"cell": "1.54 nm², 88 atoms before the gas, 3×3 k-points and 510 eV", "whole_molecule": {"held_by": "2 bonds between its S and the face's Mo", "shortest_distances_Å": {"its S to the face's Mo": 2.42}, "bader_charge_of_the_bound_molecule_e": -0.33, "binding_energy_eV": {"r²SCAN+rVV10": -2.55, "rev-vdW-DF2": -2.26, "optB88-vdW": -2.32, "spread": "0.29 eV (11%)"}, "vibrations": "calculated", "desorption": {"log10_prefactor_per_second_at_400_C": 19.5, "log10_rate_constant_per_second": {"r²SCAN+rVV10": [-4.6, 0.8, 4.1], "rev-vdW-DF2": [-1.8, 2.9, 5.9], "optB88-vdW": [-2.4, 2.5, 5.6], "spread": [2.8, 2.1, 1.8]}}}, "fastest_reaction_by_r²SCAN+rVV10_at_400_C": {"equation": "OctSH → C₈H₁₇S* + H*, by S–H scission", "doubts": ["Some of these results are doubtful; see the notes after them."], "sort": "scission of its S–H bond", "bader_charge_of_the_gas's_atoms_at_its_end_e": -1.21, "vibrations": "calculated", "notes_on_the_results": {"doubts": ["No barrier was found on the path to its product, so its rate is an upper limit.", "On its path the molecule comes near its periodic image, so the values include that contact."]}}, "other_reactions": [{"equation": "OctSH → C₈H₁₇S* + H*, by C–H scission"}]}, "Si₃N₄": {"cell": "2.33 nm², 210 atoms before the gas, 1×1 k-points and 510 eV", "whole_molecule": {"held_by": "1 hydrogen bond between its H and the face's N and 1 hydrogen bond between its S and the face's H", "shortest_distances_Å": {"its H to the face's N": 2.0, "its S to the face's H": 2.45}, "bader_charge_of_the_bound_molecule_e": -0.05, "binding_energy_eV": {"r²SCAN+rVV10": -1.03, "rev-vdW-DF2": -0.96, "optB88-vdW": -1.23, "HSE06-D3(BJ)": -1.2, "ωB97M-V": -1.08, "spread": "0.27 eV (26%)"}, "vibrations": "calculated", "desorption": {"log10_prefactor_per_second_at_400_C": 19.1, "log10_rate_constant_per_second": {"r²SCAN+rVV10": [10.2, 12.2, "at once"], "rev-vdW-DF2": [11.0, 12.8, "at once"], "optB88-vdW": [8.4, 10.8, 12.3], "HSE06-D3(BJ)": [8.7, 11.0, 12.5], "ωB97M-V": [9.8, 11.9, 13.2], "spread": [2.6, 2.0, null]}}}, "fastest_reaction_by_r²SCAN+rVV10_at_400_C": {"equation": "NH₂* + OctSH → C₈H₁₇S* + NH₃", "sort": "condensation of its S–H with the face's N–H group", "lengths_at_its_top_Å": {"S–H, parting": 2.28, "H–N, forming": 1.03, "Si–S, forming": 2.82}, "reaction_energy_with_the_by_product_in_the_gas_eV": {"optB88-vdW": -0.61, "HSE06-D3(BJ)": -0.62, "ωB97M-V": -0.49}, "desorption_barrier_of_the_by_product_eV": {"r²SCAN+rVV10": 0.53, "rev-vdW-DF2": 0.5, "optB88-vdW": 0.55, "HSE06-D3(BJ)": 0.54, "ωB97M-V": 0.53, "spread": "0.05 eV (9%)"}, "vibrations": "calculated", "log10_prefactor_per_second_at_400_C": 11.8}, "other_reactions": [{"equation": "OctSH → C₈H₁₇S* + H*, by S–H scission, opening one of the face's Si–N bonds", "notes_on_the_results": {"doubts": ["At 400 °C its product mostly falls back."]}}]}}, "inhibitor_layers": {"Mo(110)": {"form": "a layer of C₈H₁₇S from OctSH, held by S–Mo bonds (OctSH → C₈H₁₇S* + ½ H₂)", "molecules_in_the_cell": 9, "molecules_per_nm2": 5.9, "height_Å": 12.6, "bonds_to_the_face": {"S–Mo": {"for_each_molecule": 3.0, "mean_Å": 2.52}}, "share_of_the_face_hidden_from_above": 1.0, "widest_opening_from_above_Å": 0.0, "widest_opening_with_one_missing_Å": 0.4, "energy_of_adding_the_first_eV": {"r²SCAN+rVV10": -3.51, "rev-vdW-DF2": -3.21, "optB88-vdW": -3.26, "spread": "0.30 eV (9%)"}, "loss_by_heat": {"equation": "C₈H₁₇S* → C₈H₁₇* + S*", "doubts": ["Some of these results are doubtful; see the notes after them."], "reaction_energy_eV": {"r²SCAN+rVV10": 0.24, "rev-vdW-DF2": 0.18, "optB88-vdW": 0.21, "spread": "0.06 eV (25%)"}, "vibrations": "calculated and estimated", "log10_rate_of_crossing_its_top_per_molecule_per_second": {"r²SCAN+rVV10": [6.7, 8.2, 9.1], "rev-vdW-DF2": [7.1, 8.5, 9.4], "optB88-vdW": [7.2, 8.6, 9.5], "spread": [0.5, 0.4, 0.4]}, "notes_on_the_results": {"doubts": ["By r²SCAN+rVV10 at 400 °C its product mostly falls back, so its rate of crossing is an upper limit on its decomposing by this path.", "In C₈H₁₇S* → C₈H₁₇* + S* nothing was followed to the gas. Its products lie where the path ended, which may be far above their lowest places. So the molecule may decompose nearly as fast as it crosses that top.", "The layer is crowded, in that its weakest molecule gains 0.5 eV less than a lone one in r²SCAN+rVV10. Any one molecule's loss can relieve that, so a fast loss may only thin the layer."]}}, "loss_by_H₂": {"equation": "C₈H₁₇S* + H₂ → OctSH + H*", "doubts": ["Some of these results are doubtful; see the notes after them."], "note": "Its top isn't given, as no sound one was located.", "reaction_energy_with_the_by_product_in_the_gas_eV": {"r²SCAN+rVV10": 2.83, "rev-vdW-DF2": 2.64, "optB88-vdW": 3.13, "spread": "0.49 eV (17%)"}, "vibrations": "calculated", "log10_rate_per_molecule_per_second": {"r²SCAN+rVV10": [-17.5, -9.8, -6.0], "rev-vdW-DF2": [-14.2, -8.3, -4.8], "optB88-vdW": [-18.7, -12.0, -7.8], "spread": [4.5, 3.7, 3.0]}, "notes_on_the_results": {"doubts": ["One of its bonds parts where no saddle was located, so its saddle is that of another stage.", "This is of H₂'s binding. No bound state of the whole molecule was found.", "The layer is crowded, in that its weakest molecule gains 0.5 eV less than a lone one in r²SCAN+rVV10. Any one molecule's loss can relieve that, so a fast loss may only thin the layer."]}}}, "Si₃N₄": {"form": "a layer of C₈H₁₇S from OctSH, held by S–Si bonds, in place of some of the face's NH₂ (OctSH + NH₂* → C₈H₁₇S* + NH₃)", "molecules_in_the_cell": 4, "molecules_per_nm2": 3.4, "height_Å": 8.1, "bonds_to_the_face": {"S–Si": {"for_each_molecule": 1.0, "mean_Å": 2.15}}, "share_of_the_face_hidden_from_above": 0.98, "widest_opening_from_above_Å": 0.9, "widest_opening_with_one_missing_Å": 1.9, "face's_protons_left_in_the_cell": {"N–H": 7}, "energy_of_adding_the_first_eV": {"r²SCAN+rVV10": -0.71, "rev-vdW-DF2": -0.7, "optB88-vdW": -0.92, "HSE06-D3(BJ)": -0.94, "ωB97M-V": -0.79, "spread": "0.24 eV (34%)"}, "notes_on_the_results": {"doubts": ["By r²SCAN+rVV10 this form wouldn't be taken up in 100 s at 100 Pa and then stay for a second, between 100 and 300 °C, so the layer may not form."]}}}, "precursor_on_a_full_layer": {"Mo(110)": {"note": "These take the layer as given, though r²SCAN+rVV10 doesn't show it to stay at 250 or 400 or 550 °C.", "cell": "1.54 nm², with 322 atoms in the slab and its layer, 2×2 k-points and a cutoff of 510 eV", "doubts": ["Some of these results are doubtful; see the notes after them."], "whole_molecule": {"held_by": "the charge that it has traded with the surface, with no bond or hydrogen bond, going by distances", "shortest_distances_Å": {"its Mo to an inhibitor's H": 2.84}, "height_of_its_Mo_above_the_undisturbed_layer's_highest_heavy_atom_Å": 3.1, "bader_charge_of_the_bound_molecule_e": -0.5, "binding_energy_eV": {"r²SCAN+rVV10": -1.28, "rev-vdW-DF2": -1.01, "optB88-vdW": -1.2, "spread": "0.27 eV (21%)"}, "vibrations": "estimated", "desorption": {"log10_prefactor_per_second_at_400_C": 16.8, "log10_rate_constant_per_second": {"r²SCAN+rVV10": [5.9, 8.4, 9.9], "rev-vdW-DF2": [8.5, 10.4, 11.5], "optB88-vdW": [6.6, 8.9, 10.4], "spread": [2.6, 2.0]}}}, "notes_on_the_results": {"doubts": ["The bound precursor is partly or wholly an ion, with no bond to the face or the layer. Such ions repel, so this binding holds only for about one to a cell, and doesn't show that they would fill the sites. No hybrid checked that transfer of charge, which semilocal functionals tend to overstate."]}}, "Si₃N₄": "It wasn't calculated, since this layer isn't shown to stay at any of these temperatures, by any of the methods."}, "precursor_on_a_layer_with_one_molecule_missing": {"Mo(110)": {"note": "These take the layer as given, though r²SCAN+rVV10 doesn't show it to stay at 250 or 400 or 550 °C.", "cell": "1.54 nm², with 296 atoms in the slab and its layer, 2×2 k-points and a cutoff of 510 eV", "doubts": ["Some of these results are doubtful; see the notes after them."], "whole_molecule": {"held_by": "the charge that it has traded with the surface, with no bond or hydrogen bond, going by distances", "shortest_distances_Å": {"its Cl to an inhibitor's H": 2.83}, "height_of_its_Mo_above_the_undisturbed_layer's_highest_heavy_atom_Å": 2.3, "bader_charge_of_the_bound_molecule_e": -0.55, "binding_energy_eV": {"r²SCAN+rVV10": -1.57, "rev-vdW-DF2": -1.22, "optB88-vdW": -1.44, "spread": "0.35 eV (22%)"}, "vibrations": "estimated", "desorption": {"log10_prefactor_per_second_at_400_C": 16.8, "log10_rate_constant_per_second": {"r²SCAN+rVV10": [3.1, 6.2, 8.1], "rev-vdW-DF2": [6.4, 8.8, 10.2], "optB88-vdW": [4.4, 7.2, 8.9], "spread": [3.3, 2.6, 2.1]}}}, "notes_on_the_results": {"doubts": ["The whole precursor binds more strongly once it has entered between the inhibitors, which is listed as a reaction.", "The bound precursor is partly or wholly an ion, with no bond to the face or the layer. Such ions repel, so this binding holds only for about one to a cell, and doesn't show that they would fill the sites. No hybrid checked that transfer of charge, which semilocal functionals tend to overstate.", "The search met a form of the layer that lies 0.36 eV below the one that it was given, and its energies count from that."]}}, "Si₃N₄": "It wasn't calculated, since this layer isn't shown to stay at any of these temperatures, by any of the methods."}, "comparison": {"about": "These are calculated steps on ideal slabs, and no forecast of whether or where a film grows, even where the methods agree. A rule that we built on such steps called 22 of 50 published cases of selective deposition rightly (44%), where always saying “no selectivity” gets 25. What follows comes from the same states as the rates above. The precursor's uptake is how often an empty site gains it for at least a second. Where the bound molecule stays that long, every collision is assumed to count, less any that a calculated saddle before that state turns back. Otherwise it's the collisions times the chance of its likeliest reaction that leaves its central atom there. It has a range where a product can fall back or carry that atom off, or where the whole molecule, if it ignored its neighbours, would fill most sites but leaves within a second, as the further step that uses that state up takes a second or no time. Where r²SCAN+rVV10 has a by-product leave within that second, its calculated exit is the further step, and gives no range. By our own criterion the inhibitor stays where a lone molecule takes the layer's form within 100 s at 100 Pa, and then can't return to the gas within a second. A form that loses an H to a metal, or an acidic one to a bare metallic nitride's N or a metal's adsorbed O (whose hop to the metal is assumed), stays instead unless it's over 0.2 eV uphill in free energy, with that H adsorbed or gone as H₂ at 0.1 Pa, and always where we lack the H's energy. The layer is then taken to be complete, unless heat removes one of its molecules, or takes one over the top of a scission on a metal (other than a β hydrogen's), within a second, which may only thin it, and the precursor then has no rate. Nor has it where a form that wouldn't last crosses such a top, or loses one of two fragments other than H, sooner than it returns to the gas. Otherwise, where no form stays the surface is taken to be clean, though a few molecules may still break there, and where only another form does, whose layer wasn't calculated, the precursor has no rate. A layer is full by our own cut-off on what a further molecule gains, and a missing molecule's site is as it was before the inhibitor came. Further bonds, cross-links and reactions of a molecule's leftover ligands are left out, and only a few sorts of loss were searched. A form that has given off a by-product is assumed not to return, though on a hydroxylated oxide it might, by taking a neighbouring OH's proton.", "the_inhibitor's_fate": {"Mo(110)": {"r²SCAN+rVV10": ["thins or decomposes", "thins or decomposes", "thins or decomposes"], "rev-vdW-DF2": ["thins or decomposes", "thins or decomposes", "thins or decomposes"], "optB88-vdW": ["thins or decomposes", "thins or decomposes", "thins or decomposes"]}, "Si₃N₄": {"r²SCAN+rVV10": ["reacts too slowly to stay", "reacts too slowly to stay", "reacts too slowly to stay"], "rev-vdW-DF2": ["reacts too slowly to stay", "reacts too slowly to stay", "reacts too slowly to stay"], "optB88-vdW": ["reacts too slowly to stay", "reacts too slowly to stay", "reacts too slowly to stay"], "HSE06-D3(BJ)": ["reacts too slowly to stay", "reacts too slowly to stay", "reacts too slowly to stay"], "ωB97M-V": ["reacts too slowly to stay", "reacts too slowly to stay", "reacts too slowly to stay"]}}, "log10_of_the_precursor's_uptake_on_Mo(110)_over_that_on_Si₃N₄": {"without the inhibitor": {"r²SCAN+rVV10": [0.0, 0.1, 0.5], "rev-vdW-DF2": [0.0, 0.5, "0.4 to 1.4"], "optB88-vdW": [0.0, 0.0]}}, "at_400_C": {"the inhibitor": "By r²SCAN+rVV10, on Mo(110) the inhibitor thins or decomposes, and on Si₃N₄ it reacts too slowly to stay. On Mo(110) heat breaks up a better-held molecule of the layer in very roughly 10^-8 s (C₈H₁₇S* → C₈H₁₇* + S*, +0.2 eV), though its fragments may rejoin. What that leaves can differ from the calculated gap. On Si₃N₄ the inhibitor would react in about 10^3.9 s, so a longer dose or a slightly lower barrier would leave some of it.", "without the inhibitor": "By r²SCAN+rVV10, on Mo(110) the precursor binds by 6.8 eV and stays, and is assumed to be taken up at every collision, which is an upper limit, as any barrier on its way in is left out. On Si₃N₄ the precursor is taken up by reacting (N–H* + MoCl₅ → N–MoCl₄* + HCl), at about 10^4 s⁻¹. On Si₃N₄ that uptake is an empty site's, but most sites hold the whole molecule, and so react at about 10^2 s⁻¹. Its calculated uptake is within tenfold on the two by all 3 methods. It's over 1 s⁻¹ on both by all 3 methods."}}, "run_times": {"about": "Measured hours of all the calculations that this pair draws on, most of which other records share. A card is a GPU.", "programs": ["dft", "dft", "PET-MAD-S 1.6.0", "dft-python", "simple-dftd3 1.7"], "r²SCAN+rVV10": {"core_hours": 3710.69}, "rev-vdW-DF2": {"core_hours": 336.95}, "optB88-vdW": {"core_hours": 335.3}, "HSE06-D3(BJ)": {"core_hours": 49.65, "card_hours": 0.06}, "ωB97M-V": {"core_hours": 126.93, "card_hours": 0.01}, "searches, and other runs": {"core_hours": 1274.76, "card_hours": 0.3}}}